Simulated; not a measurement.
{"formula": "MnB", "space_group": "Pnma", "property": "relaxed structure and ground state", "method": {"name": "rev-vdW-DF2", "program": "VASP 6.6.1", "in_general": "The crystal is relaxed with density functional theory in VASP, a plane-wave PAW code, using rev-vdW-DF2, a nonlocal van der Waals functional, with spin. DFT starts from a learned potential's guess (PET-MAD or PET-OMat) where that lies near the starting structure, and from the starting structure too where the guess goes far. A few collinear magnetic orders are tried wherever a moment survives, and the relaxation keeps the starting symmetry unless such an order lowers it. All this is at 0 K, for perfectly ordered crystals, without zero-point energy, spin–orbit coupling or a Hubbard U. VASP gives the energies, forces and stresses, and our own optimiser moves the atoms and the cell, with the stress corrected for the finite cutoff.", "caveats": ["This functional's exchange is a GGA's, which makes a magnetic insulator's gap far too narrow, or closes it. In our test rev-vdW-DF2 gave NiCl₂ 1.0 eV, where HSE06 gave 4.2."]}, "notes": ["This functional's exchange is a GGA's, which makes a magnetic insulator's gap far too narrow, or closes it. In our test rev-vdW-DF2 gave NiCl₂ 1.0 eV, where HSE06 gave 4.2."], "structure": {"cell": {"a": 5.419, "b": 2.972, "c": 4.097}, "sites": [["Mn", "4c", 0.1753, 0.25, 0.1226], ["B", "4c", 0.034, 0.25, 0.6158]], "relaxed_in": "rev-vdW-DF2", "starting_structure": "a measured one from the Crystallography Open Database", "before_relaxation": {"space_group": "Pnma", "cell": {"a": 5.563, "b": 2.977, "c": 4.147}, "sites": [["Mn", "4c", 0.1759, 0.25, 0.1208], ["B", "4c", 0.0341, 0.25, 0.6128]]}}, "values": {"volume_Å3_per_atom": 8.25, "density_g_per_cm3": 6.62, "formation_energy_eV_per_atom": -0.503, "band_gap_eV": 0.0, "magnetic_order": "ferromagnetic", "net_spin_moment_μB_per_formula_unit": 1.82, "largest_atomic_spin_moment_μB": 1.78}, "measured": ["Measured at 300 K: a = 5.563 Å, b = 2.977 Å and c = 4.147 Å (Bocarsly et al., Chemistry of Materials, 2019; COD 4003013). The relaxed volume is 3.9% smaller. In the measured cell, the relaxed fractional coordinates put every atom within 0.02 Å of its measured place."], "notes_on_the_results": {"notes": ["Relaxed MnB: space group Pnma, 8 atoms in the primitive cell, 8.25 Å³ per atom, 6.62 g/cm³", "Neighbours: Mn has 7 B at 2.15 to 2.21 Å and 10 Mn at 2.61 to 2.97 Å. B has 2 B at 1.80 Å (111° apart) and 7 Mn at 2.15 to 2.21 Å.", "Formation energy: −0.503 eV per atom, from antiferromagnetic γ-Mn (space group I4/mmm, not its usual form) and α-rhombohedral B (space group R-3m).", "Magnetism: ferromagnetic, with a net moment of 1.82 μB per formula unit (μ₀M = 1.286 T). The moments within atomic spheres, whose radii are about 0.4 of each atom's shortest bond and so grow with it, are Mn 1.78, B −0.06 μB.", "This is the lowest state found from 19 collinear starts. On the structure relaxed from parallel spins, rougher runs with fewer k-points give the states these energies in meV per Mn, by the share of Mn–Mn pairs that are opposed: parallel, 0; none at 2.61 Å, half at 2.65 Å and half at 2.90 Å, +65; 1/4 at 2.61 Å, half at 2.65 Å and 1/4 at 2.90 Å, +78; half at 2.61 Å, half at 2.65 Å and none at 2.90 Å (1.4 μB on Mn), +100; all at 2.61 Å, none at 2.65 Å and all at 2.90 Å (1.2 μB on Mn), +147. With each relaxed and with the full k-points, the best other state lies 59 meV per Mn higher. The list leaves out further states, from +128 up.", "Band gap (rev-vdW-DF2): none, so it is a metal. The density of states at the Fermi level, averaged over about 0.1 eV, is 0.53 per eV per atom. Its spin polarisation is 33%, in favour of the majority spin."]}, "run_times": {"this_calculation": ["VASP, rev-vdW-DF2 single point, 16 runs (8 atoms): from 28 s (72 k-points, spin-polarised, light settings) to 90 s (660 k-points, spin-polarised) on 16 vCPUs, summing to 16 min.", "VASP, rev-vdW-DF2 single point, 12 runs (spin-polarised): from 1.8 min (16 atoms, 200 k-points, light settings) to 7.7 min (32 atoms, 96 k-points, light settings) on 32 vCPUs, summing to 41 min.", "The learned potential PET-OMat, finite-difference Hessian to precondition DFT's relaxation, 6 runs: from 7 s (8 atoms) to 12 s (16 atoms) on 4 vCPUs, summing to 59 s.", "VASP, rev-vdW-DF2 relaxation, 2 runs (8 atoms, spin-polarised, 3 steps): 3.2 min (280 k-points) and 5.3 min (660 k-points) on 16 vCPUs.", "VASP, rev-vdW-DF2 relaxation, 4 runs (16 atoms, spin-polarised): from 7.7 min (150 k-points, 4 steps) to 14 min (350 k-points, 4 steps) on 32 vCPUs (AMD EPYC), summing to 43 min.", "VASP, rev-vdW-DF2 single point with band energies (8 atoms, 660 k-points, bands at 290 k-points, spin-polarised): 2.7 min on 16 vCPUs (AMD EPYC).", "Together these used 52 vCPU-hours."]}}